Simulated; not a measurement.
{"material": "amorphous SiO₂/largely crystalline HfO₂ with an oxide layer of 50% La and 50% Ra", "family": "dipole layers between amorphous silica and largely crystalline hafnia", "design": {"dopant": "La", "codopant": "Ra", "share": 50}, "added_cations_1e14_per_cm2": {"La": 3.63, "Ra": 3.63}, "method": "Learned potentials made this structure. NEP89 quenched the two films, and PET-MAD relaxed them, and then, with every mass set to 25 u, melted the middle of the stack at 5000 K, held it at 3200 K for 4.5 ps, cooled it to 1400 K in 9 ps and then to 100 K, and relaxed it. r²SCAN at 500 eV (PAW, Γ point, dipole correction) then relaxed it for up to 12 steps, towards 0.12 eV/Å. Atoms tagged 0 stayed where the potentials put them, and those tagged 2 moved as one body. The undoped stacks' and crystalline oxides' values were calculated beforehand in the DFT code, with the same PAW files. A threshold shift is the vacuum step of a blank, which is the same stack with a layer of HfO₂, less this stack's.", "check_against_measurements": "This method missed its check: for six elements, differences between mean shifts were 0.32 V off, where 0.25 was allowed and predicting no change gives 0.44. That supports a large change's direction, and not its size. The other quantities are unchecked. No measured shift was compared for Ra.", "limits": "There is no silicon channel, gate metal or fixed charge, and the layer was put at the interface by hand. The potentials have no explicit long-range electrostatics. PET-MAD's energies favour large dipoles more than r²SCAN's do, so it probably exaggerates differences between layers. The slab's free faces can set its gap. The melt's height is fixed by an assumed volume for each oxide, which the added thickness mostly repeats.", "note": "This is one small glass. Its step scatters from glass to glass by 0.6 to 1.2 V, depending on the layer, so only the mean of many is a prediction. A state's shares are as the DFT code divides it among the atoms, and another division would give other shares.", "zero_of_the_shifts": "The blank only adds HfO₂ to HfO₂, which should shift nothing, yet its vacuum step lies 0.26 ± 0.05 V from that of the stack with no layer, for an unknown cause. So the zero of these shifts is unsure by about that much, and those from the blank were mostly more negative than the measured ones.", "threshold_shift_of_all_cells_V": {"mean": -1.103, "standard_error": 0.084, "cells": 127, "mean_from_the_stack_with_no_layer": -0.842}, "r2SCAN": {"vacuum_step_hafnia_less_silica_eV": 1.015, "slab_gap_eV": 2.976, "highest_filled_state_shares": {"O": 0.95, "Si": 0.0, "Hf": 0.05, "La": 0.0, "Ra": 0.0}, "lowest_empty_state_shares": {"O": 0.66, "Si": 0.11, "Hf": 0.02, "La": 0.07, "Ra": 0.15}, "threshold_shift_V": -2.244, "largest_force_left_eV_per_angstrom": 0.092, "dopants": {"La": {"effective_coordination_number": 5.31, "oxygen_bond_angstrom": 2.422, "share_of_its_oxygens_on_Si": 0.16, "share_of_its_oxygens_on_Hf": 0.95}, "Ra": {"effective_coordination_number": 5.84, "oxygen_bond_angstrom": 2.802, "share_of_its_oxygens_on_Si": 0.14, "share_of_its_oxygens_on_Hf": 0.91}}, "Si_O_Si_bridges": 46, "oxygens_on_one_Si": 4, "O_O_bonds": 0}, "structure_from_the_learned_potentials": {"cell_angstrom": [10.5, 10.5, 30.0], "elements": "O Si O O Si Si O O O O O Si O Si O Si O O Si O O O O Si Si O Si O Si O Si O O O Si Si O O Si O O O Si O Si O Si Si Si O O O Si Si O O O Si O O O O O O O Si O O O O O O O O O Hf Hf O O O O O O O O Hf O O O O O O O Hf O O O O O O Hf Hf O O O O Hf O Hf Hf O O O Hf Hf O O O O Hf O O O Hf O Hf O O O Hf Hf Hf O Hf O Hf O Hf Hf Hf Hf O O Hf O La O Ra La O O Ra O O Ra La O O Ra La O O", "tags": "100000110010011000101101101111001010101110010001001100001110001000001010212211122222122112221212211112211111122111121221112122222222221111221111111111111111111111", "positions_angstrom": [[8.273, 9.558, 9.652], [5.124, 1.172, 6.242], [5.323, 3.706, 8.58], [8.865, 1.651, 5.945], [7.66, 2.62, 6.464], [10.136, 1.412, 6.915], [9.364, 5.053, 12.473], [3.915, 0.43, 10.274], [8.237, 4.099, 6.212], [4.528, 6.225, 8.586], [5.466, 4.46, 17.025], [8.641, 9.618, 8.072], [7.549, 8.554, 5.22], [2.927, 1.714, 12.8], [2.835, 3.196, 12.103], [0.167, 6.698, 8.606], [8.772, 8.165, 7.37], [3.753, 8.69, 9.047], [2.958, 10.002, 9.371], [9.89, 0.076, 7.794], [9.408, 3.318, 10.542], [4.52, 1.219, 12.565], [0.75, 8.021, 7.81], [9.722, 8.064, 11.423], [0.797, 0.032, 11.129], [2.434, 0.303, 8.106], [7.145, 8.88, 10.614], [8.096, 8.034, 11.639], [2.236, 3.995, 10.83], [3.491, 4.552, 10.065], [5.025, 7.752, 8.631], [9.002, 6.321, 5.402], [6.067, 1.839, 10.347], [10.246, 2.674, 7.944], [9.26, 3.431, 12.178], [6.013, 2.256, 8.777], [10.167, 9.591, 11.805], [3.163, 4.462, 7.183], [10.454, 2.538, 9.573], [1.278, 5.225, 11.248], [6.224, 9.961, 11.444], [3.552, 1.296, 5.862], [1.809, 5.321, 6.881], [1.795, 0.708, 12.212], [9.44, 5.14, 6.43], [1.423, 5.681, 8.434], [2.34, 0.419, 6.496], [0.386, 5.675, 12.489], [8.935, 7.883, 5.762], [7.305, 10.165, 7.348], [1.697, 9.536, 10.255], [0.012, 2.828, 13.052], [4.047, 4.688, 8.575], [1.264, 8.144, 6.261], [5.156, 1.198, 7.88], [0.493, 4.634, 6.16], [6.172, 7.931, 9.768], [5.215, 0.72, 11.159], [10.474, 1.046, 10.201], [9.471, 5.82, 7.908], [0.996, 1.225, 6.09], [10.416, 8.448, 5.357], [10.482, 7.25, 12.613], [2.024, 6.709, 6.014], [6.22, 2.295, 5.752], [6.49, 9.203, 6.299], [7.465, 2.416, 8.068], [5.609, 8.139, 7.155], [10.168, 7.3, 10.05], [2.268, 9.375, 5.974], [1.466, 3.032, 9.823], [5.518, 10.246, 5.565], [4.474, 4.993, 24.73], [3.248, 1.69, 20.754], [6.958, 10.242, 22.962], [8.433, 3.242, 24.349], [6.957, 5.83, 17.368], [3.421, 8.392, 20.493], [6.633, 3.027, 19.33], [1.708, 3.239, 22.963], [4.476, 8.491, 24.726], [6.956, 3.243, 22.966], [9.681, 3.251, 22.762], [4.476, 1.492, 24.727], [3.25, 4.366, 20.279], [5.844, 4.993, 23.256], [4.434, 10.244, 22.769], [7.765, 7.942, 17.433], [0.758, 1.358, 21.154], [1.709, 6.739, 22.965], [2.034, 1.487, 24.777], [9.728, 1.494, 24.715], [0.379, 1.928, 15.724], [0.595, 4.989, 23.248], [9.95, 0.461, 17.941], [7.288, 8.493, 24.777], [2.033, 4.987, 24.778], [6.074, 8.196, 21.03], [0.798, 8.976, 21.144], [6.076, 6.84, 18.899], [9.417, 9.202, 17.119], [0.598, 8.488, 23.246], [4.43, 6.744, 22.771], [0.438, 4.651, 21.038], [0.252, 8.03, 16.367], [6.583, 0.527, 18.115], [7.67, 8.012, 19.696], [5.855, 1.444, 21.199], [3.379, 4.424, 17.961], [0.599, 1.488, 23.245], [7.289, 1.491, 24.776], [1.495, 3.352, 18.535], [8.62, 6.51, 20.319], [1.298, 3.561, 14.865], [7.271, 1.066, 19.899], [2.034, 8.49, 24.777], [2.734, 4.124, 16.1], [6.958, 6.742, 22.967], [1.711, 10.24, 22.96], [4.831, 3.096, 20.538], [3.553, 6.25, 18.636], [7.7, 2.518, 16.081], [9.727, 4.994, 24.722], [1.664, 3.119, 20.543], [9.729, 8.491, 24.717], [8.434, 6.74, 24.35], [4.429, 3.247, 22.771], [9.681, 6.743, 22.761], [7.287, 4.992, 24.78], [3.179, 3.238, 24.355], [8.435, 10.24, 24.347], [5.846, 1.491, 23.255], [9.684, 10.243, 22.761], [3.181, 10.238, 24.353], [9.684, 8.608, 19.02], [6.034, 2.376, 17.338], [8.188, 9.905, 20.4], [4.685, 6.829, 20.432], [3.18, 6.738, 24.355], [5.847, 8.492, 23.254], [2.627, 10.145, 20.971], [1.712, 10.318, 19.22], [5.756, 4.954, 21.101], [10.206, 10.432, 20.029], [1.131, 5.374, 13.861], [9.658, 6.42, 15.202], [7.328, 5.976, 15.402], [6.072, 9.518, 15.792], [8.37, 4.394, 20.784], [8.481, 9.829, 15.373], [2.69, 2.007, 14.332], [5.882, 3.841, 14.231], [5.051, 1.417, 15.956], [10.346, 4.469, 15.951], [0.966, 6.868, 19.566], [9.692, 2.934, 17.64], [8.451, 4.881, 18.126], [7.936, 2.79, 12.827], [2.523, 0.882, 17.082], [9.087, 1.351, 14.467], [9.035, 1.983, 19.914], [4.256, 2.652, 18.47]]}, "structure_after_r2SCAN": {"cell_angstrom": [10.5, 10.5, 30.0], "elements": "O Si O O Si Si O O O O O Si O Si O Si O O Si O O O O Si Si O Si O Si O Si O O O Si Si O O Si O O O Si O Si O Si Si Si O O O Si Si O O O Si O O O O O O O Si O O O O O O O O O Hf Hf O O O O O O O O Hf O O O O O O O Hf O O O O O O Hf Hf O O O O Hf O Hf Hf O O O Hf Hf O O O O Hf O O O Hf O Hf O O O Hf Hf Hf O Hf O Hf O Hf Hf Hf Hf O O Hf O La O Ra La O O Ra O O Ra La O O Ra La O O", "tags": "100000110010011000101101101111001010101110010001001100001110001000001010212211122222122112221212211112211111122111121221112122222222221111221111111111111111111111", "positions_angstrom": [[8.277, 9.559, 9.64], [5.124, 1.172, 6.242], [5.323, 3.706, 8.58], [8.865, 1.651, 5.945], [7.66, 2.62, 6.464], [10.136, 1.412, 6.915], [9.274, 4.804, 12.57], [3.921, 0.427, 10.255], [8.237, 4.099, 6.212], [4.528, 6.225, 8.586], [5.284, 3.852, 17.295], [8.641, 9.618, 8.072], [7.549, 8.554, 5.22], [2.906, 1.651, 12.792], [2.837, 3.082, 12.015], [0.167, 6.698, 8.606], [8.772, 8.165, 7.37], [3.753, 8.69, 9.047], [2.953, 9.998, 9.382], [9.89, 0.076, 7.794], [9.295, 3.135, 10.623], [4.513, 1.177, 12.56], [0.75, 8.021, 7.81], [9.728, 7.927, 11.476], [0.79, -0.053, 11.154], [2.434, 0.303, 8.106], [7.162, 8.862, 10.604], [8.091, 7.978, 11.605], [2.186, 3.949, 10.835], [3.411, 4.547, 10.027], [5.025, 7.752, 8.631], [9.002, 6.321, 5.402], [6.067, 1.814, 10.325], [10.246, 2.674, 7.944], [9.116, 3.164, 12.305], [6.013, 2.256, 8.777], [10.214, 9.443, 11.829], [3.163, 4.462, 7.183], [10.382, 2.472, 9.622], [1.23, 5.133, 11.364], [6.229, 9.944, 11.398], [3.552, 1.296, 5.862], [1.809, 5.321, 6.881], [1.815, 0.6, 12.214], [9.44, 5.14, 6.43], [1.423, 5.681, 8.434], [2.34, 0.419, 6.496], [0.285, 5.446, 12.627], [8.935, 7.883, 5.762], [7.305, 10.165, 7.348], [1.696, 9.49, 10.231], [-0.144, 2.525, 13.144], [4.047, 4.688, 8.575], [1.264, 8.144, 6.261], [5.156, 1.198, 7.88], [0.493, 4.634, 6.16], [6.19, 7.916, 9.74], [5.216, 0.708, 11.165], [10.49, 0.957, 10.198], [9.471, 5.82, 7.908], [0.996, 1.225, 6.09], [10.416, 8.448, 5.357], [10.381, 7.033, 12.655], [2.024, 6.709, 6.014], [6.22, 2.295, 5.752], [6.49, 9.203, 6.299], [7.465, 2.416, 8.068], [5.609, 8.139, 7.155], [10.175, 7.253, 10.05], [2.268, 9.375, 5.974], [1.372, 3.04, 9.813], [5.518, 10.246, 5.565], [4.415, 4.328, 24.983], [3.18, 1.062, 21.07], [6.899, 9.577, 23.216], [8.374, 2.577, 24.603], [6.783, 5.217, 17.606], [3.396, 7.746, 20.832], [6.517, 2.384, 19.583], [1.649, 2.574, 23.217], [4.417, 7.826, 24.98], [6.896, 2.578, 23.22], [9.621, 2.586, 23.015], [4.417, 0.827, 24.98], [3.15, 3.709, 20.514], [5.784, 4.328, 23.51], [4.374, 9.579, 23.023], [7.777, 7.296, 17.573], [0.692, 0.687, 21.388], [1.649, 6.074, 23.219], [1.975, 0.822, 25.03], [9.669, 0.829, 24.969], [0.187, 1.549, 15.761], [0.536, 4.324, 23.502], [9.986, -0.066, 18.063], [7.229, 7.828, 25.031], [1.974, 4.322, 25.032], [6.1, 7.538, 21.262], [0.74, 8.388, 21.357], [6.01, 6.356, 19.071], [9.279, 8.731, 17.227], [0.539, 7.823, 23.5], [4.37, 6.079, 23.025], [0.365, 3.999, 21.308], [-0.012, 7.665, 16.197], [6.576, -0.068, 18.353], [7.69, 7.416, 19.869], [5.822, 0.793, 21.446], [3.262, 3.812, 18.238], [0.539, 0.823, 23.499], [7.23, 0.826, 25.03], [1.358, 2.723, 18.792], [8.618, 5.916, 20.498], [1.083, 3.235, 15.044], [7.257, 0.482, 20.144], [1.975, 7.825, 25.031], [2.474, 3.668, 16.394], [6.898, 6.077, 23.221], [1.652, 9.574, 23.214], [4.742, 2.435, 20.796], [3.522, 5.629, 18.898], [7.529, 2.079, 16.306], [9.668, 4.329, 24.976], [1.567, 2.468, 20.798], [9.669, 7.825, 24.971], [8.375, 6.075, 24.604], [4.369, 2.582, 23.025], [9.622, 6.078, 23.015], [7.227, 4.327, 25.033], [3.12, 2.573, 24.609], [8.375, 9.575, 24.601], [5.786, 0.826, 23.509], [9.625, 9.578, 23.015], [3.121, 9.573, 24.606], [9.694, 8.03, 19.097], [5.905, 1.744, 17.594], [8.211, 9.31, 20.564], [4.681, 6.217, 20.684], [3.121, 6.073, 24.609], [5.787, 7.827, 23.508], [2.575, 9.518, 21.23], [1.748, 9.716, 19.426], [5.686, 4.324, 21.336], [10.239, 9.804, 20.133], [0.991, 5.07, 13.997], [9.277, 5.985, 15.308], [7.01, 5.458, 15.628], [5.784, 8.781, 16.396], [8.319, 3.789, 21.047], [8.166, 9.489, 15.648], [2.696, 1.974, 14.317], [5.47, 3.356, 14.582], [4.906, 0.794, 16.218], [10.117, 4.11, 16.104], [0.957, 6.255, 19.944], [9.587, 2.419, 17.832], [8.236, 4.236, 18.388], [7.762, 2.55, 12.91], [2.285, 0.42, 17.203], [8.745, 0.989, 14.66], [9.0, 1.447, 20.078], [4.133, 2.015, 18.713]]}, "run_times": ["melt and quench of 2 cells with the learned potential PET-MAD, 64 runs (162 atoms): 2,928 to 5,736 s each on 4 vCPUs (AMD EPYC, Intel Xeon).", "r²SCAN relaxation, 128 runs (162 atoms): 255 to 2,929 s each on 16 vCPUs (AMD EPYC, Intel Xeon).", "HSE06 single point, 4 runs (162 atoms): 498 to 577 s each on 16 vCPUs (AMD EPYC)."]}